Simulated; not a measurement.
{"formula": "HfSi2", "space_group": "Cmcm", "property": "Seebeck coefficient against doping and temperature", "of": {"carriers": "electrons"}, "method": {"name": "Boltzmann equation at a constant relaxation time, on HSE06's bands with spin–orbit coupling, as our own script fitted them to its levels and r²SCAN's", "program": "The DFT code and BoltzTraP2 26.3.1", "known_error": "In our tests on five undoped semimetals at 300 K, it had the wrong sign in two, and missed the measured coefficients by 8 to 79 μV/K, while it gave another, Fe₂VAl, a false gap of about 1 eV. In later tests with the DFT code on ScAs and WSi₂, whose bands overlap by over 1 eV, it had the right signs, and missed their small coefficients by up to 7 μV/K. Our only test on a doped crystal whose bands overlap by over 0.1 eV in r²SCAN was Cu₃SbSe₄, which is really a semiconductor, and there it missed measured coefficients by up to 370 μV/K."}, "notes": ["Each mass is that of one parabolic band with as many electrons and the same conductivity or Seebeck coefficient. Those are of the electrons alone, and count the undoped crystal's own among them.", "The values without an axis are for grains of all orientations side by side.", "While one sign of carrier conducts, the coefficient depends on how the relaxation time changes with energy, and not on its length. The second set of values has scattering in proportion to the density of states, which in doped crystals missed measurements by more, nearly always falling short, and sometimes had the wrong sign. Among undoped semimetals it had the measured sign in CoSi, NbP, NbAs, TaAs and ScAs, but on r²SCAN's bands not in Fe₂VAl.", "Doping only moves the Fermi level in the static crystal's bands, which is crude at 10²¹ per cm³. Phonon drag and polarons are left out, and whether the crystal can be so doped or so heated isn't calculated."], "caution": "Some of these results are doubtful; see the notes after them.", "structure": {"cell": {"a": 3.655, "b": 14.587, "c": 3.642}, "sites": [["Hf", "4c", 0, 0.1058, 0.25], ["Si", "4c", 0, 0.4468, 0.25], ["Si", "4c", 0, 0.7498, 0.25]], "relaxed_in": "r²SCAN", "starting_structure": "a measured one from the Crystallography Open Database"}, "values": {"seebeck_coefficient_microvolt_per_K": null}, "ground_state": {"method": "r²SCAN", "program": "dft", "energy_above_hull_meV_per_atom": 10, "magnetic_order": "none"}, "notes_on_the_results": {"notes": ["The fit to HSE06's levels misses by more than our check allows. The interpolation misses further points by about 33 meV, which is more than our check allows. So the figures are only a guide, and aren't counted as this crystal's values.", "The bands are r²SCAN's, corrected by a fit to HSE06's own levels at 103 k-points. Near the edges the fit misses a point that is left out of it by about 52 meV, on average.", "The bands have an overlap of 1.33 eV, against an overlap of 1.18 eV in r²SCAN with spin–orbit coupling. A narrow gap or an overlap can change much with the method, and these results with it.", "Within 0.3 eV of their bottom, the conduction bands have minima at the zone-boundary point k = (0.5, 0.5, 0) (2 valleys), at a point near k = (0, 1, 0.44) (2 valleys, 0.07 eV higher), at a point near k = (0.34, 0.99, 0.1) (4 valleys, 0.14 eV higher) and at a point near k = (0.06, 0.01, 0.26) (4 valleys, 0.16 eV higher). Here k is in the reciprocal axes of the conventional cell. Valleys with a barrier of under 15 meV between them count as one.", "BoltzTraP2 interpolated the bands from 812 k-points that symmetry leaves distinct, and misses further points in and around the overlap by about 33 meV.", "If the real crystal has a gap, even HSE06 may leave it too narrow or closed, since the structure was relaxed without one, which can move the bonds that set it.", "The undoped crystal's own electrons and holes change the coefficient by 10 μV/K or more up to 10²¹ per cm³ at 300 K, up to 10²¹ at 600 K and up to 10²¹ at 900 K, and the second set's often at heavier doping and lower temperature too. Those values hang on the overlap, and on giving electrons and holes the same relaxation time.", "The undoped values hang on the overlap, and the coefficient above all on the assumption that electrons and holes have the same relaxation time. At 300, 600 and 900 K the two sets disagree even in its sign, so the bands alone don't settle it.", "The highest power factor is sought among the dopings of 10¹⁷ to 10²¹ per cm³ that give the coefficient the carriers' own sign, and leave the Fermi level within 0.5 eV of the overlap. At 300, 600 and 900 K its coefficient is under 100 μV/K in size, so the carriers' own conduction of heat would leave a poor thermoelectric."]}, "run_times": {"this_property": ["r²SCAN+SOC single point with band energies, 11 runs (6 atoms, 512 k-points): from 6 s (bands at 26 k-points) to 18 s (bands at 106 k-points) on 16 vCPUs (AMD EPYC), summing to 2.4 min.", "Gaussian-process model of a hybrid's correction to the bands, 5 runs: 1 to 2 s each on 4 vCPUs, summing to 6 s.", "HSE06+SOC single point with band energies, 4 runs (6 atoms, 60 k-points, light settings): from 4.5 min to 6.4 min (both of those: bands at 20 k-points) on 16 vCPUs, summing to 21 min.", "BoltzTraP2, band interpolation and Boltzmann transport (6 atoms, 8 bands, 812 irreducible k-points): 37 s on 4 vCPUs (Intel Xeon).", "BoltzTraP2, band interpolation and search for valleys (6 atoms, 8 bands, 812 irreducible k-points): 32 s on 4 vCPUs (Intel Xeon).", "Together these used 6.4 vCPU-hours."]}}